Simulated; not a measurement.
{"formula": "Ca3Ga3Si2", "space_group": "Cmcm", "property": "electric field gradients and quadrupole couplings", "method": {"name": "r²SCAN", "program": "dft", "known_error": "In our tests on 74 crystals, 83 quadrupole couplings of various elements lay typically 10% from the measured ones, and within 25% four times in five, though small ones can be far off."}, "notes": ["The gradients are for atoms at rest. Vzz is the tensor's principal value of largest size. A coupling is the size of eQVzz/h, for the isotope's tabulated quadrupole moment Q (Stone, IAEA, INDC(NDS)-0833, 2021). A site's number counts its element's sites in the structure's order."], "caution": "Some of these results are doubtful; see the notes after them.", "structure": {"cell": {"a": 4.055, "b": 11.381, "c": 15.704}, "sites": [["Ca", "4c", 0, 0.0502, 0.25], ["Ca", "8f", 0, 0.3476, 0.093], ["Ga", "4c", 0, 0.7771, 0.25], ["Ga", "8f", 0, 0.0697, 0.0562], ["Si", "8f", 0, 0.3557, 0.6192]], "relaxed_in": "r²SCAN", "starting_structure": "a calculated one from the Alexandria database"}, "values": {"sites": {"Ca1": {"Vzz_1e21_V_per_m2": -1.03, "asymmetry": 0.42, "isotope": "43Ca", "quadrupole_coupling_size_MHz": 1.02, "highest_NQR_line_MHz": 0.215}, "Ca2": {"Vzz_1e21_V_per_m2": 1.01, "asymmetry": 0.83, "isotope": "43Ca", "quadrupole_coupling_size_MHz": 1.0, "highest_NQR_line_MHz": 0.199}, "Ga1": {"Vzz_1e21_V_per_m2": -3.78, "asymmetry": 0.39, "Vzz_axis": "along b", "isotope": "69Ga", "quadrupole_coupling_size_MHz": 15.6, "highest_NQR_line_MHz": 8.0}, "Ga2": {"Vzz_1e21_V_per_m2": 3.19, "asymmetry": 0.95, "Vzz_axis": "at 87° to its shortest bond (to Ga)", "isotope": "69Ga", "quadrupole_coupling_size_MHz": 13.2, "highest_NQR_line_MHz": 7.53}, "Si": {"Vzz_1e21_V_per_m2": -1.96, "asymmetry": 0.48}}}, "ground_state": {"method": "r²SCAN", "program": "dft", "energy_above_hull_meV_per_atom": 39, "magnetic_order": "none"}, "notes_on_the_results": {"notes": ["At Ga1, a coarser mesh of k-points changes the gradient by 9%.", "By Löwdin's projections, Ga1's p orbital along the axis of Vzz holds 0.88 electrons, and the two across it 0.77 each on average; Ga2's p orbital along the axis of Vzz holds 0.90 electrons, and the two across it 0.78 each on average. These counts move charge from anions to cations, so they compare only between sites with like neighbours, and to about 0.03 electron. In our tests an imbalance of under 0.2 electron followed the gradient poorly.", "At Ca1, Ca2 and Si, a coarser mesh of k-points may change the gradient by up to a quarter, or by 0.04 × 10²¹ V/m² where it is small.", "Where the asymmetry is near 1, Vzz's sign and axis say little."]}, "run_times": {"this_property": ["r²SCAN single point with electric field gradients, 2 runs (16 atoms): 14 s (288 k-points) and 24 s (576 k-points) on 16 vCPUs (AMD EPYC).", "r²SCAN single point (16 atoms, 288 k-points): 20 s on 16 vCPUs (AMD EPYC).", "Together these used 15 vCPU-minutes."]}}